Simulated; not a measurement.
{"formula": "Ta2Ni9Al", "space_group": "P4/mmm", "property": "relaxed structure and formation energy", "method": {"name": "r²SCAN", "program": "dft", "known_error": "On alloys and other crystals with few anions or none in our tests, it missed measured formation enthalpies by 0.05 eV per atom and volumes by 1.5% on average. Its competing phases and elements may have used any of our builds. Put on one zero, their energies agreed within 0.13 meV per atom in nine of ten, but about one magnetic run in fifty ended in another state."}, "notes": ["A learned potential took the relaxation's first steps, and DFT finished it. No distortion of lower symmetry was looked for, except any that an order of spins or orbitals brings, so the crystal may be unstable against one.", "The values with spin–orbit coupling rest on a further run, with no atom moved. All the others leave it out.", "The hull is built from a list of measured and predicted phases of these elements, in the same method. Most of those were relaxed by a learned potential and then loosely by DFT, which in a few left the potential's cell as it was.", "In our tests the cohesive energies of 22 transition metals missed by 0.4 eV per atom on average, and a compound carries its elements' errors in proportion.", "The states at the Fermi level are averaged over about 0.1 eV.", "A label such as Ni1 counts that element's sites, in the structure's order.", "The formation energy is relative to bcc Ta, ferromagnetic fcc Ni and fcc Al.", "Our list of phases has no other structure of this formula, so none was compared."], "values": {"formation_energy_eV_per_atom": -0.346, "energy_above_hull_meV_per_atom": 44, "cohesive_energy_eV_per_atom": 5.46, "band_gap_eV": 0.0, "states_at_fermi_level_per_eV_per_atom": 0.62, "unenhanced_sommerfeld_coefficient_mJ_per_K2_per_mol_of_atoms": 1.46, "density_g_per_cm3": 10.86, "volume_Å3_per_atom": 11.68, "magnetic_order": "none", "formation_energy_with_spin_orbit_eV_per_atom": -0.351, "band_gap_with_spin_orbit_eV": 0.0, "dimensions_of_bonding": 3, "is_polar": false, "nearest_neighbours_Å": {"Ni–Al": 2.51, "Ni–Ni": 2.51, "Ta–Ni": 2.52}, "neighbours": {"Ta": "12 Ni (4 at 2.52, 4 at 2.56 and 4 at 2.60 Å) [cuboctahedron]", "Ni1": "8 Ni at 2.51 Å and 4 Al at 2.56 Å [cuboctahedron]", "Ni2": "8 Ni (4 at 2.55 and 4 at 2.56 Å) and 4 Ta at 2.60 Å [cuboctahedron]", "Ni3": "8 Ni (4 at 2.55 and 4 at 2.57 Å) and 4 Ta at 2.56 Å [cuboctahedron]", "Ni4": "8 Ni (2 at 2.51, 4 at 2.56 and 2 at 2.57 Å), 2 Al at 2.51 Å and 2 Ta at 2.52 Å [cuboctahedron]", "Al": "12 Ni (8 at 2.51 and 4 at 2.56 Å) [cuboctahedron]"}, "shortest_distances_of_other_pairs_Å": {"Ta–Al": 3.5, "Ta–Ta": 3.61, "Al–Al": 3.61}, "lowest_mixture_of_other_formulas": [{"formula": "TaNi6Al", "space_group": "P4/mmm", "share_of_atoms": 0.667, "formation_energy_eV_per_atom": -0.413, "structure_is_by_analogy": true}, {"formula": "TaNi3", "space_group": "I4/mmm", "share_of_atoms": 0.333, "formation_energy_eV_per_atom": -0.341, "structure_is_from": "the Materials Project"}], "energy_above_that_mixture_meV_per_atom": 44}, "structure": {"cell": {"a": 3.614, "c": 10.731}, "sites": [["Ta", "2g", 0, 0, 0.3258], ["Ni", "1c", 0.5, 0.5, 0], ["Ni", "2e", 0, 0.5, 0.5], ["Ni", "2h", 0.5, 0.5, 0.3326], ["Ni", "4i", 0, 0.5, 0.1628], ["Al", "1a", 0, 0, 0]], "relaxed_in": "r²SCAN", "before_relaxation": {"source": "a calculated one from the Alexandria database", "space_group": "P4/mmm", "cell": {"a": 3.653, "c": 10.844}, "sites": [["Ta", "2g", 0, 0, 0.326], ["Ni", "1c", 0.5, 0.5, 0], ["Ni", "2e", 0, 0.5, 0.5], ["Ni", "2h", 0.5, 0.5, 0.333], ["Ni", "4i", 0, 0.5, 0.1631], ["Al", "1a", 0, 0, 0]]}}, "notes_on_the_results": {"notes": ["The relaxed crystal is itself among the listed phases, one from Alexandria.", "No lower state came from starting with parallel or opposed spins."]}, "run_times": {"relaxation_and_ground_state": ["The learned potential PET-OMat, first guess at the structure, which DFT may not use (12 atoms): 11 s on 4 vCPUs (Intel Xeon).", "r²SCAN single point, 6 runs (12 atoms): from 13 s (256 k-points, light settings) to 28 s (588 k-points) on 4 vCPUs (Intel Xeon), summing to 2.4 min.", "r²SCAN single point, 4 runs (24 atoms, 128 k-points, spin-polarised, light settings): 9 to 46 s each on 16 vCPUs, summing to 81 s.", "r²SCAN relaxation (12 atoms, 256 k-points, 6 steps): 11 s on 16 vCPUs (Intel Xeon).", "r²SCAN single point with band energies (12 atoms, 324 k-points, bands at 170 k-points): 9 s on 16 vCPUs (Intel Xeon).", "r²SCAN single point with density of states (12 atoms, 128 k-points, 1,024-point k-mesh for the density of states): 33 s on 4 vCPUs (Intel Xeon).", "r²SCAN+SOC single point with density of states (12 atoms, 128 k-points, 1,024-point k-mesh for the density of states): 25 s on 16 vCPUs (Intel Xeon).", "Together these used 46 vCPU-minutes."]}}